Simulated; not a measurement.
{"formula": "FrLiMgPo2", "space_group": "I-4m2", "property": "orbital make-up of the electronic states", "method": {"name": "r²SCAN+rVV10, with Löwdin's projections of the states", "program": "our DFT code", "known_error": "In our tests on 61 crystals, our DFT code and VASP agreed within 0.05 eV on a centre and 1 point on a share nine times in ten, but another choice of orbitals often changes a share by 10 to 60% of itself, and typically moves a centre by 0.1 eV, or by 0.3 for an early metal's d and 0.7 for a metal's p."}, "notes": ["Our DFT code projects the states on free atoms' orbitals, made orthogonal by Löwdin's method, and our own script averages over energy, so counts and shares are approximate.", "A shell's centre is the mean energy of the middle 80% of its filled states, over all its element's atoms, and its marks are the means around their 10% and 90% points. Its count includes its share of the bonds, so a formally empty shell has one too.", "Energies are from the valence-band top, and states are counted down to −17 eV. A shell may have gaps between its marks, so its centre is a mean and needn't be a level. Weight in a distant band can pull a mark far out, and the centre too.", "The shares of the highest filled and the lowest empty state are means over any states that are degenerate with them. Those within 0.3 eV can differ, since a flatter band nearby can outweigh that state.", "These states are calculated without spin–orbit coupling, which would split Po 6p.", "The remaining notes are on the crystal's structure and ground state.", "Nearly all the compounds of Fr and Po from which the hull is built are copies of like elements' compounds, so a missing competing phase is likelier than usual.", "Without spin–orbit coupling, the gap in r²SCAN+rVV10 of a compound of Pb, Bi or Po can be far wider than the real one, as it is in PbTe and Bi₂Te₃.", "With spin–orbit coupling a gap in r²SCAN+rVV10 is usually too narrow, so it needn't be nearer the real one than the gap without."], "caution": "Some of these results are doubtful; see the notes after them.", "values": {"filled_shells": {"Po 6p": {"electrons_per_atom": 5.2, "centre_eV": -1.21, "lower_mark_eV": -2.7, "upper_mark_eV": -0.3}}, "shares_within_0.3_eV_of_the_valence_band_top_percent": {"Po 6p": 97, "the rest": 3}, "shares_within_0.3_eV_of_the_conduction_band_bottom_percent": {"Po 6p": 10, "the rest": 90}, "shares_of_the_highest_filled_state_percent": {"Po 6p": 98, "the rest": 2}, "shares_of_the_lowest_empty_state_percent": {"Po 6p": 4, "the rest": 96}}, "structure": {"cell": {"a": 4.742, "c": 16.035}, "sites": [["Fr", "2a", 0, 0, 0], ["Li", "2c", 0, 0.5, 0.25], ["Mg", "2d", 0, 0.5, 0.75], ["Po", "4e", 0, 0, 0.3545]], "relaxed_in": "r²SCAN+rVV10", "starting_structure": "a guess, made by putting other elements into another crystal's structure, with its cell estimated from like compounds, by learned potentials and a fit to DFT's volumes"}, "ground_state": {"method": "r²SCAN+rVV10", "program": "our DFT code", "energy_above_hull_meV_per_atom": 0, "magnetic_order": "none"}, "notes_on_the_results": {"notes": ["The rest of the states lies in shells that aren't named, such as most elements' outer s, or in no orbital, as between the atoms. At the conduction-band bottom it is so large that the named shells are a poor description. Most metals' empty p shells aren't projected on, so their neighbours' counts and shares take in part of that weight."]}, "run_times": {"this_property": ["Our DFT code, r²SCAN+rVV10 single point with density of states (5 atoms, 6×6×6 k-mesh, 12×12×12 k-mesh for the density of states): 14 s on 16 vCPUs (AMD EPYC)."]}}